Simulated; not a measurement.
{"formula": "Ta4Nb3Mo2", "space_group": "P-1", "property": "relaxed structure and formation energy", "method": {"name": "r²SCAN", "program": "dft", "known_error": "On alloys and other crystals with few anions or none in our tests, it missed measured formation enthalpies by 0.05 eV per atom and volumes by 1.5% on average. Its competing phases and elements may have used any of our builds. Put on one zero, their energies agreed within 0.13 meV per atom in nine of ten, but about one magnetic run in fifty ended in another state."}, "notes": ["A learned potential took the relaxation's first steps, and DFT finished it. No distortion of lower symmetry was looked for, except any that an order of spins or orbitals brings, so the crystal may be unstable against one.", "The values with spin–orbit coupling rest on a further run, with no atom moved. All the others leave it out.", "The hull is built from a list of measured and predicted phases of these elements, in the same method. Most of those were relaxed by a learned potential and then loosely by DFT, which in a few left the potential's cell as it was.", "In our tests the cohesive energies of 22 transition metals missed by 0.4 eV per atom on average, and a compound carries its elements' errors in proportion.", "The states at the Fermi level are averaged over about 0.1 eV.", "A label such as Ta1 counts that element's sites, in the structure's order.", "The formation energy is relative to bcc Ta, bcc Nb and bcc Mo.", "Our list of phases has no other structure of this formula, so none was compared."], "structure": {"cell": {"a": 5.576, "b": 7.403, "c": 8.419, "alpha": 76.09, "beta": 71.28, "gamma": 75.43}, "sites": [["Ta", "2i", 0.0806, 0.1608, 0.0648], ["Ta", "2i", 0.0834, 0.1759, 0.715], ["Ta", "2i", 0.2486, 0.4961, 0.8398], ["Ta", "2i", 0.4167, 0.8319, 0.6116], ["Nb", "2i", 0.2499, 0.5096, 0.4931], ["Nb", "2i", 0.4156, 0.8231, 0.9476], ["Nb", "2i", 0.4154, 0.8432, 0.2756], ["Mo", "2i", 0.0824, 0.1678, 0.388], ["Mo", "2i", 0.2472, 0.4978, 0.1679]], "relaxed_in": "r²SCAN", "before_relaxation": {"source": "a calculated one from the Alexandria database", "space_group": "P-1", "cell": {"a": 5.593, "b": 7.412, "c": 8.478, "alpha": 76.23, "beta": 71.08, "gamma": 75.51}, "sites": [["Ta", "2i", 0.0805, 0.1619, 0.0635], ["Ta", "2i", 0.0833, 0.175, 0.7158], ["Ta", "2i", 0.2488, 0.4968, 0.8388], ["Ta", "2i", 0.4168, 0.832, 0.6116], ["Nb", "2i", 0.2498, 0.5082, 0.4941], ["Nb", "2i", 0.416, 0.8239, 0.9475], ["Nb", "2i", 0.4157, 0.8415, 0.276], ["Mo", "2i", 0.0824, 0.1676, 0.3881], ["Mo", "2i", 0.2472, 0.4978, 0.168]]}}, "values": {"formation_energy_eV_per_atom": -0.066, "energy_above_hull_meV_per_atom": 40, "cohesive_energy_eV_per_atom": 7.0, "band_gap_eV": 0.0, "states_at_fermi_level_per_eV_per_atom": 1.02, "unenhanced_sommerfeld_coefficient_mJ_per_K2_per_mol_of_atoms": 2.4, "density_g_per_cm3": 12.65, "volume_Å3_per_atom": 17.43, "magnetic_order": "none", "formation_energy_with_spin_orbit_eV_per_atom": -0.069, "band_gap_with_spin_orbit_eV": 0.0, "states_at_fermi_level_with_spin_orbit_per_eV_per_atom": 1.03, "dimensions_of_bonding": 3, "is_polar": false, "nearest_neighbours_Å": {"Ta–Mo": 2.74, "Nb–Mo": 2.77, "Ta–Nb": 2.77}, "neighbours": {"Ta1": "3 Mo (1 at 2.74, 1 at 3.25 and 1 at 3.34 Å), 5 Nb at 2.77 to 3.31 Å and 6 Ta at 2.86 to 3.26 Å", "Ta2": "3 Mo (1 at 2.77, 1 at 2.82 and 1 at 3.29 Å), 6 Nb at 2.79 to 3.39 Å and 5 Ta at 2.88 to 3.24 Å", "Ta3": "4 Mo (3 at 2.76 to 2.80 and 1 at 3.31 Å), 5 Ta at 2.86 to 3.24 Å and 5 Nb at 2.89 to 3.26 Å", "Ta4": "4 Mo (2 at 2.78 to 2.79 and 2 at 3.27 to 3.30 Å), 5 Nb at 2.81 to 3.23 Å and 5 Ta at 2.89 to 3.23 Å", "Nb1": "4 Mo (2 at 2.77 to 2.81 and 2 at 3.28 to 3.29 Å), 4 Nb (3 at 2.79 to 2.86 and 1 at 3.40 Å) and 6 Ta at 2.88 to 3.26 Å", "Nb2": "8 Ta at 2.77 to 3.39 Å, 3 Mo (1 at 2.79, 1 at 2.83 and 1 at 3.28 Å) and 3 Nb (1 at 2.80, 1 at 2.89 and 1 at 3.38 Å)", "Nb3": "7 Ta at 2.79 to 3.31 Å, 3 Mo (1 at 2.80, 1 at 3.27 and 1 at 3.33 Å) and 4 Nb (3 at 2.80 to 2.89 and 1 at 3.40 Å)", "Mo1": "7 Ta (4 at 2.74 to 2.79 and 3 at 3.29 to 3.31 Å), 5 Nb (2 at 2.80 to 2.81 and 3 at 3.27 to 3.29 Å) and 2 Mo at 2.85 and 2.89 Å", "Mo2": "7 Ta (4 at 2.76 to 2.82 and 3 at 3.25 to 3.34 Å), 5 Nb (3 at 2.77 to 2.83 and 2 at 3.28 to 3.33 Å) and 2 Mo at 2.85 and 3.29 Å"}, "lowest_mixture_of_other_formulas": [{"formula": "Ta2Mo", "space_group": "I4/mmm", "share_of_atoms": 0.667, "formation_energy_eV_per_atom": -0.158, "structure_is_from": "Alexandria"}, {"formula": "Nb", "share_of_atoms": 0.333}], "energy_above_that_mixture_meV_per_atom": 40}, "notes_on_the_results": {"notes": ["The relaxed crystal is itself among the listed phases, one from Alexandria.", "No lower state came from starting with parallel or opposed spins."]}, "run_times": {"relaxation_and_ground_state": ["The learned potential PET-MAD, first guess at the structure, which DFT may not use (18 atoms): 18 s on 4 vCPUs (AMD EPYC).", "r²SCAN single point, 21 runs (18 atoms): from 14 s (120 k-points, light settings) to 88 s (120 k-points, spin-polarised, light settings) on 16 vCPUs, summing to 15 min.", "r²SCAN relaxation, 2 runs (18 atoms): 71 s (120 k-points, 8 steps) and 2.0 min (270 k-points, 6 steps) on 16 vCPUs (Intel Xeon).", "r²SCAN single point with band energies (18 atoms, 168 k-points, bands at 370 k-points): 68 s on 16 vCPUs (Intel Xeon).", "r²SCAN single point with density of states (18 atoms, 72 k-points, 576-point k-mesh for the density of states): 53 s on 16 vCPUs (Intel Xeon).", "r²SCAN+SOC single point with density of states (18 atoms, 72 k-points, 576-point k-mesh for the density of states): 3.3 min on 16 vCPUs (Intel Xeon).", "Together these used 6.2 vCPU-hours."]}}